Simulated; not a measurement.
{"formula": "Ba2CeO4", "space_group": "I4/mmm", "property": "spin–orbit splittings at the band edges", "method": {"name": "r²SCAN with spin–orbit coupling", "program": "dft", "known_error": "In our tests on 11 semiconductors with no atom heavier than tellurium, r²SCAN's split-off energies were typically 5% under the measured ones (in Carrier and Wei, arXiv:cond-mat/0403409), while its gaps are usually too narrow, and its spin splittings have had only one test against measurement (Sakano et al., arXiv:1205.3005)."}, "notes": ["The bands, and so the gap, were made self-consistent with spin–orbit coupling, with no atom moved.", "The crystal has an inversion, which with time reversal keeps every level twofold, so no band's spins are split.", "Coordinates of k are in the reciprocal axes of the conventional cell.", "The remaining notes are on the crystal's structure and ground state.", "The gap in r²SCAN is typically 20 to 30% too narrow, by our tests."], "values": {"r²SCAN_gap_without_the_coupling_eV": 2.75, "r²SCAN_gap_with_the_coupling_eV": 2.53, "valence_top_at": "zone-boundary point k = (0, 0, 1)", "conduction_bottom_at": "zone-boundary point k = (0.5, 0.5, 0)", "valence_spin_splitting_meV": 0, "valence_spin_splitting_coefficient_α_eV_Å": 0, "conduction_spin_splitting_meV": 0, "conduction_spin_splitting_coefficient_α_eV_Å": 0}, "structure": {"cell": {"a": 4.444, "c": 13.485}, "sites": [["Ba", "4e", 0, 0, 0.353], ["Ce", "2a", 0, 0, 0], ["O", "4c", 0, 0.5, 0], ["O", "4e", 0, 0, 0.1667]], "relaxed_in": "r²SCAN", "starting_structure": "a calculated one from the Alexandria database"}, "ground_state": {"method": "r²SCAN", "program": "dft", "energy_above_hull_meV_per_atom": 26, "magnetic_order": "none"}, "notes_on_the_results": {"notes": ["Without the coupling, neither edge is a threefold level that lies clear of the other bands, so no split-off energy is given.", "The remaining notes are on the crystal's structure and ground state.", "The crystal lies 26 meV per atom above another structure of this formula, one built by analogy with a form of Sr₂CeO₄, in space group Pbam."]}, "run_times": {"this_property": ["r²SCAN+SOC single point with band energies (7 atoms, 75 k-points, with a search for the band edges over many further k-points): 18 s on 16 vCPUs (Intel Xeon)."]}}